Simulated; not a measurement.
{"formula": "Li2V2O3(PO4)2", "space_group": "P2_12_12", "property": "band gap", "method": {"name": "HSE06, without phonons or spin–orbit coupling, but for the values that name the coupling", "program": "dft", "known_error": "In our tests on 25 oxides of early transition metals to which it gave 2 to 4 eV, HSE06 missed the measured gap, mostly an edge of absorption, by 0.4 eV on average, and was usually too wide."}, "notes": ["Coordinates of k are in the reciprocal axes of the conventional cell."], "structure": {"cell": {"a": 7.829, "b": 10.594, "c": 5.285}, "sites": [["Li", "4c", 0.1092, 0.1229, 0.0501], ["V", "4c", 0.1979, 0.9524, 0.478], ["P", "4c", 0.0527, 0.6862, 0.6751], ["O", "2a", 0, 0, 0.3064], ["O", "4c", 0.0079, 0.2627, 0.9202], ["O", "4c", 0.0849, 0.3875, 0.5244], ["O", "4c", 0.1115, 0.791, 0.4876], ["O", "4c", 0.179, 0.0052, 0.7563], ["O", "4c", 0.2077, 0.5959, 0.71]], "relaxed_in": "r²SCAN", "starting_structure": "a calculated one from the Alexandria database"}, "values": {"band_gap_eV": 3.32, "gap_type": "indirect, but nearly direct", "valence_top_at": "zone-boundary point k = (0, 0, 0.5)", "conduction_bottom_at": "Γ", "least_direct_gap_eV": 3.33, "least_direct_gap_at": "zone-boundary point k = (0, 0, 0.5)", "band_gap_with_spin_orbit_eV": 3.32}, "ground_state": {"method": "r²SCAN", "program": "dft", "energy_above_hull_meV_per_atom": 40, "band_gap_eV": 2.09, "magnetic_order": "none"}, "notes_on_the_results": {"notes": ["Spin–orbit coupling doesn't change the gap in r²SCAN on this structure, and so is taken not to change HSE06's."]}, "run_times": {"this_property": ["HSE06 single point with band energies (34 atoms, 45 k-points, bands at 8 k-points): 1.7 min on 16 vCPUs (Intel Xeon).", "r²SCAN+SOC single point with band energies (34 atoms, 24 k-points, with a search for the band edges over many further k-points): 2.7 min on 16 vCPUs (Intel Xeon).", "Together these used 70 vCPU-minutes.", "Of these, the runs added for a study of the band edges with spin–orbit coupling (methods run: r²SCAN+SOC) used 43 vCPU-minutes.", "A calculation may also rest on runs that weren't added for it."]}}